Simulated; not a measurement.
{"formula": "BaRuZn2Ge", "space_group": "P4/mmm", "property": "plasma frequency and Fermi velocity", "method": {"name": "r²SCAN", "program": "The DFT code and BoltzTraP2 26.3.1", "known_error": "In our tests on 28 metals, its plasma frequencies missed the measured ones by 13% in the median and were mostly too high, most of all in the magnets Fe and FeSn, at 1.7 and 2.6 times the measured."}, "notes": ["BoltzTraP2 interpolated the bands from 420 irreducible k-points. The sums over the Fermi surface are at 300 K, without spin–orbit coupling. The plasma frequency is Drude's, unscreened. All electrons are taken to have one mean free path λ, which isn't calculated. Correlations that make electrons heavier are left out."], "structure": {"cell": {"a": 4.918, "c": 4.698}, "sites": [["Ba", "1a", 0, 0, 0], ["Ru", "1d", 0.5, 0.5, 0.5], ["Zn", "2e", 0, 0.5, 0.5], ["Ge", "1c", 0.5, 0.5, 0]], "relaxed_in": "r²SCAN", "starting_structure": "a calculated one from the Alexandria database"}, "values": {"plasma_frequency_eV": 3.26, "rms_fermi_velocity_1e5_m_per_s": 5.85, "resistivity_times_mean_free_path_1e-16_ohm_m2": 28.9, "lowest_plasma_frequency_eV": 3.16, "highest_plasma_frequency_eV": 3.46, "resistivity_times_mean_free_path_along_best_axis_1e-16_ohm_m2": 24.7, "resistivity_times_mean_free_path_along_worst_axis_1e-16_ohm_m2": 31.5}, "ground_state": {"method": "r²SCAN", "program": "dft", "energy_above_hull_meV_per_atom": 35, "magnetic_order": "none"}, "notes_on_the_results": {"notes": ["The plasma frequency is 3.16 eV in the ab plane and 3.46 along c, with a root mean square of 3.26. On their own k-mesh, these sums have 0.27 states per eV and atom at the Fermi level.", "The resistivity times λ is 31.5 × 10⁻¹⁶ Ω m² in the ab plane and 24.7 along c, with a harmonic mean of 28.9."]}, "run_times": {"this_property": ["r²SCAN single point with band energies, 4 runs (5 atoms, 384 k-points): from 14 s (bands at 75 k-points) to 21 s (bands at 320 k-points) on 4 vCPUs (AMD EPYC), summing to 68 s.", "r²SCAN single point with band energies (5 atoms, 384 k-points, bands at 420 k-points): 8 s on 16 vCPUs (AMD EPYC).", "BoltzTraP2, band interpolation and Boltzmann transport, 3 runs (5 atoms, 2 bands): from 6 s (75 irreducible k-points) to 7 s (420 irreducible k-points) on 4 vCPUs (AMD EPYC), summing to 20 s.", "Together these used 8.0 vCPU-minutes."]}}